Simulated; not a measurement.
{"formula": "RhGa5", "space_group": "Cmcm", "property": "electric field gradients and quadrupole couplings", "method": {"name": "r²SCAN", "program": "dft", "known_error": "In our tests on 74 crystals, 83 quadrupole couplings of various elements lay typically 10% from the measured ones, and within 25% four times in five, though small ones can be far off."}, "notes": ["The gradients are for atoms at rest. Vzz is the tensor's principal value of largest size. A coupling is the size of eQVzz/h, for the isotope's tabulated quadrupole moment Q (Stone, IAEA, INDC(NDS)-0833, 2021). A site's number counts its element's sites in the structure's order."], "caution": "Some of these results are doubtful; see the notes after them.", "values": {"sites": {"Rh": {"Vzz_1e21_V_per_m2": 3.18, "asymmetry": 0.31}, "Ga1": {"Vzz_1e21_V_per_m2": 12.4, "asymmetry": 0.79, "Vzz_axis": "along c", "isotope": "69Ga", "quadrupole_coupling_size_MHz": 51.2, "highest_NQR_line_MHz": 28.1}, "Ga2": {"Vzz_1e21_V_per_m2": -6.06, "asymmetry": 0.36, "Vzz_axis": "along its bonds to Ga and Rh", "isotope": "69Ga", "quadrupole_coupling_size_MHz": 25.1, "highest_NQR_line_MHz": 12.8}, "Ga3": {"Vzz_1e21_V_per_m2": 5.64, "asymmetry": 0.17, "Vzz_axis": "towards a neighbouring Ga", "isotope": "69Ga", "quadrupole_coupling_size_MHz": 23.3, "highest_NQR_line_MHz": 11.7}}}, "structure": {"cell": {"a": 3.836, "b": 8.743, "c": 12.274}, "sites": [["Rh", "4c", 0, 0.1429, 0.25], ["Ga", "4c", 0, 0.8542, 0.25], ["Ga", "8f", 0, 0.2793, 0.0687], ["Ga", "8f", 0, 0.4381, 0.6227]], "relaxed_in": "r²SCAN", "starting_structure": "a calculated one from the Alexandria database"}, "ground_state": {"method": "r²SCAN", "program": "dft", "energy_above_hull_meV_per_atom": 40, "magnetic_order": "none"}, "notes_on_the_results": {"notes": ["By Löwdin's projections, Ga1's p orbital along the axis of Vzz holds 0.44 electrons, and the two across it 0.68 each on average; Ga2's p orbital along the axis of Vzz holds 0.78 electrons, and the two across it 0.66 each on average; Ga3's p orbital along the axis of Vzz holds 0.57 electrons, and the two across it 0.66 each on average. These counts move charge from anions to cations, so they compare only between sites with like neighbours, and to about 0.03 electron. In our tests such counts followed large changes of a gradient, but not always those of about 10%.", "At Rh, a coarser mesh of k-points may change the gradient by up to a quarter, or by 0.04 × 10²¹ V/m² where it is small.", "The remaining notes are on the crystal's structure and ground state.", "Another structure of this formula, one from Alexandria in space group I4/mcm, lies 39 meV per atom below the crystal."]}, "run_times": {"this_property": ["r²SCAN single point with electric field gradients, 2 runs (12 atoms): 13 s (480 k-points) and 28 s (960 k-points) on 16 vCPUs (Intel Xeon).", "r²SCAN single point (12 atoms, 480 k-points): 21 s on 16 vCPUs (Intel Xeon).", "Together these used 17 vCPU-minutes."]}}